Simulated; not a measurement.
{"stack": "amorphous SiO₂ between TiN(001) electrodes with 1.7 more O per nm²", "model": "The clean cell has 266 atoms and an area of 116 Å², with sides of 10.8 and 10.8 Å. It repeats the electrode and the oxide with no vacuum, so it's a shorted capacitor with two interfaces, whose outer planes of metal are 20.8 Å apart. The electrode is 5 atomic planes of rock-salt TiN(001). It has r²SCAN's lattice. The oxide has 2 O atoms beyond its formula for each interface. The learned potential PET-MAD melted the oxide and cooled it over 19 ps to its bulk's density, with springs that kept the electrode whole, the silica fully bonded and the layers from mixing. r²SCAN took the lowest of 2 such stacks, tried 14 local disturbances on it (none of the last round lowered it by over 0.06 eV), and relaxed its atoms and period. It is one model, and a real interface has many structures. A barrier comes from a straight line through the oxide's inner potentials, extended towards the metal, though in a glass they can bend. ", "method": "Plane-wave PAW DFT, with waves that fade out about a cutoff of 510 eV and end at 561, a shifted 2×2×1 k-mesh and 0.2 eV of Gaussian smearing, extrapolated to none. The meta-GGA r²SCAN relaxed all the atoms. The screened hybrid HSE06, the meta-GGA LAK and the GGA PBEsol are single points on its structures. Each functional's last run had a search for lower electronic states, and a free spin unless a note says otherwise. A hybrid gives the oxide the widest gap of these, and is the least suited to the metal. The edges of amorphous SiO₂ are the mean highest filled and lowest empty levels of 6 bulk cells of about 110 atoms, less any on an atom that lacks a bond. They lie in its bands' tails, lack spin–orbit coupling, and in HSE06 scatter by 0.03 and 0.02 eV. Learned potentials quenched those cells, which were picked from more for a low energy and a wide gap, and DFT relaxed them. The edges are lined up by the potential at the oxide's inner atoms, and followed along its slope to 2 Å from the metal's outer plane.", "known_errors": "Against 10 measured barriers for electrons, in stacks with stoichiometric interfaces, HSE06 was 1.34 eV off on average (42% of their size), mostly too low. That failed our check, as it did no better between like cases than predicting no change. Against 8 measured barriers for electrons, in stacks with oxidised interfaces, HSE06 was 0.80 eV off on average (25% of their size), mostly too low. That failed our check, as it did no better between like cases than predicting no change. A defect's shift of the barrier had the measured sign in 9 of 9 cases in HSE06, as a median over sites, though 7 of those medians were under 0.1 eV. No formation energy or size of a shift was checked.", "barriers_from_the_fermi_level_eV": {"interface 1": {"electrons": {"HSE06": 2.65, "LAK": 2.2, "r²SCAN": 2.47, "PBEsol": 2.19}, "holes": {"HSE06": 4.82, "LAK": 4.02, "r²SCAN": 3.89, "PBEsol": 3.44}}, "interface 2": {"electrons": {"HSE06": 2.77, "LAK": 2.3, "r²SCAN": 2.58, "PBEsol": 2.3}, "holes": {"HSE06": 4.7, "LAK": 3.92, "r²SCAN": 3.78, "PBEsol": 3.33}}}, "rise_of_an_electron's_energy_towards_interface_2_eV_per_nm": {"HSE06": {"amorphous SiO₂": 0.07}, "LAK": {"amorphous SiO₂": 0.06}, "r²SCAN": {"amorphous SiO₂": 0.06}, "PBEsol": {"amorphous SiO₂": 0.07}}, "bader_electrons_gained_by_the_electrode_per_nm2_of_interface": {"HSE06": -2.3, "LAK": -2.26, "r²SCAN": -2.21, "PBEsol": -2.1}, "states_at_the_fermi_level_per_eV_and_oxide_atom_by_distance_from_interface_1": {"HSE06": {"3 Å": 0.014, "5 Å": 0.0, "9 Å": 0.0, "11 Å": 0.0, "13 Å": 0.0, "16 Å": 0.0, "18 Å": 0.014}, "LAK": {"3 Å": 0.02, "5 Å": 0.0, "9 Å": 0.0, "11 Å": 0.0, "13 Å": 0.0, "16 Å": 0.0, "18 Å": 0.02}, "r²SCAN": {"3 Å": 0.02, "5 Å": 0.0, "9 Å": 0.0, "11 Å": 0.0, "13 Å": 0.0, "16 Å": 0.0, "18 Å": 0.021}, "PBEsol": {"3 Å": 0.025, "5 Å": 0.0, "9 Å": 0.0, "11 Å": 0.0, "13 Å": 0.0, "16 Å": 0.0, "18 Å": 0.025}}, "bonds_from_the_electrode_to_the_oxide_in_r²SCAN": {"interface 1": {"N–Si": {"per_nm2": 0.9, "mean_angstrom": 1.71}, "Ti–O": {"per_nm2": 8.6, "mean_angstrom": 2.16}}, "interface 2": {"N–Si": {"per_nm2": 0.9, "mean_angstrom": 1.74}, "Ti–O": {"per_nm2": 6.9, "mean_angstrom": 2.01}}}, "structure_in_r²SCAN": {"lattice_angstrom": [[10.79, 0.0, 0.0], [0.0, 10.79, 0.0], [-0.142, -1.226, 29.319]], "atoms_angstrom": ["N 10.68 8.52 0.13", "N 11.56 4.35 0.06", "N 9.03 6.03 0.15", "N 6.58 7.70 0.11", "Ti 11.12 6.47 -0.04", "Ti 8.64 8.12 0.21", "N 12.34 0.21 0.11", "N 9.92 1.86 0.10", "N 7.52 3.35 -0.66", "N 4.90 5.17 0.03", "N 2.39 6.89 0.03", "Ti 11.98 2.28 0.20", "Ti 9.58 3.96 0.09", "Ti 6.98 5.72 -0.04", "Ti 4.43 7.31 0.05", "N 8.24 -0.61 0.05", "N 5.74 1.03 0.11", "N 3.23 2.69 0.04", "Ti 10.28 -0.19 0.22", "Ti 7.82 1.39 0.12", "Ti 5.25 3.08 -0.15", "Ti 2.81 4.76 0.16", "N 4.00 -1.46 0.04", "Ti 6.20 -1.03 -0.03", "Ti 3.62 0.57 0.09", "Ti 1.86 -1.84 -0.27", "N 11.12 6.44 2.15", "N 8.63 8.09 2.19", "Ti 10.76 8.48 2.22", "N 11.97 2.28 2.16", "N 9.45 3.94 2.15", "N 6.98 5.60 2.12", "N 4.47 7.26 2.13", "Ti 11.51 4.40 2.19", "Ti 9.04 5.99 2.19", "Ti 6.52 7.66 2.18", "N 10.29 -0.21 2.19", "N 7.80 1.47 2.15", "N 5.33 3.12 2.11", "N 2.83 4.78 2.14", "Ti 12.38 0.15 2.20", "Ti 9.87 1.90 2.20", "Ti 7.38 3.54 2.27", "Ti 4.93 5.18 2.13", "Ti 2.41 6.90 2.16", "N 6.13 -1.04 2.14", "N 3.66 0.62 2.14", "Ti 8.20 -0.60 2.20", "Ti 5.73 1.04 2.16", "Ti 3.30 2.69 2.15", "N 1.99 -1.87 2.15", "Ti 4.04 -1.45 2.15", "N 10.72 8.49 4.30", "N 11.54 4.37 4.29", "N 9.05 6.02 4.30", "N 6.55 7.69 4.29", "Ti 11.13 6.44 4.30", "Ti 8.63 8.09 4.31", "N 12.38 0.20 4.29", "N 9.88 1.87 4.32", "N 7.39 3.54 4.28", "N 4.90 5.19 4.26", "N 2.40 6.86 4.28", "Ti 11.97 2.28 4.31", "Ti 9.48 3.96 4.26", "Ti 6.95 5.62 4.25", "Ti 4.47 7.26 4.28", "N 8.21 -0.63 4.30", "N 5.72 1.03 4.27", "N 3.24 2.70 4.26", "Ti 10.28 -0.23 4.30", "Ti 7.79 1.43 4.30", "Ti 5.29 3.12 4.31", "Ti 2.82 4.78 4.25", "N 4.06 -1.45 4.28", "Ti 6.15 -1.04 4.29", "Ti 3.67 0.63 4.23", "Ti 1.99 -1.87 4.36", "N 11.12 6.42 6.45", "N 8.63 8.08 6.41", "Ti 10.71 8.48 6.40", "N 11.94 2.28 6.38", "N 9.46 3.92 6.47", "N 6.97 5.60 6.44", "N 4.47 7.27 6.42", "Ti 11.48 4.36 6.41", "Ti 9.02 5.97 6.41", "Ti 6.54 7.66 6.39", "N 10.29 -0.21 6.42", "N 7.80 1.46 6.43", "N 5.32 3.13 6.40", "N 2.82 4.78 6.40", "Ti 12.40 0.20 6.40", "Ti 9.87 1.88 6.35", "Ti 7.43 3.57 6.39", "Ti 4.93 5.22 6.39", "Ti 2.42 6.86 6.39", "N 6.14 -1.04 6.42", "N 3.66 0.64 6.43", "Ti 8.20 -0.62 6.39", "Ti 5.72 1.03 6.38", "Ti 3.21 2.68 6.36", "N 2.00 -1.87 6.44", "Ti 4.08 -1.42 6.41", "N 10.70 8.48 8.55", "N 11.51 4.30 8.45", "N 9.02 6.02 8.55", "N 6.54 7.67 8.45", "Ti 11.16 6.44 8.64", "Ti 8.62 8.06 8.41", "N 12.38 0.20 8.49", "N 9.82 1.77 9.03", "N 7.38 3.54 8.52", "N 4.88 5.20 8.53", "N 2.44 6.85 8.50", "Ti 12.05 2.28 8.39", "Ti 9.38 4.09 8.83", "Ti 6.90 5.63 8.76", "Ti 4.46 7.28 8.46", "N 8.23 -0.63 8.48", "N 5.75 1.07 8.52", "N 3.23 2.74 8.39", "Ti 10.26 -0.35 8.44", "Ti 7.74 1.43 8.42", "Ti 5.29 3.14 8.37", "Ti 2.84 4.77 8.42", "N 4.06 -1.39 8.50", "Ti 6.16 -1.02 8.58", "Ti 3.71 0.70 8.71", "Ti 2.01 -1.84 8.46", "O 10.11 9.49 25.88", "O 5.99 8.61 27.39", "O 7.13 2.41 25.67", "O 11.50 6.66 22.53", "Si 11.31 5.21 18.47", "O 4.09 7.24 19.28", "O 3.02 8.54 13.29", "O 11.37 4.30 12.41", "O 2.33 2.07 23.94", "O 6.07 5.77 18.96", "Si 3.22 9.53 25.68", "O 9.86 2.01 12.00", "O -1.75 0.56 23.99", "Si 3.69 2.40 23.10", "Si 8.94 6.25 19.82", "O 7.24 -1.10 16.31", "O 5.14 4.16 25.47", "O 0.31 1.03 25.45", "O 8.57 8.93 14.16", "O 10.78 5.22 27.42", "O 11.41 6.07 10.47", "O 6.10 7.77 12.42", "O 7.53 -1.21 21.57", "Si 9.12 6.31 16.85", "Si 9.36 1.66 22.81", "Si 8.61 5.37 14.14", "Si 10.55 2.20 18.70", "O 5.30 5.02 21.27", "Si 5.80 5.26 26.43", "Si 7.16 6.64 11.96", "O 8.97 7.71 20.45", "O 0.55 1.14 19.64", "O 4.55 10.11 17.21", "Si 0.66 -1.08 11.71", "O 2.46 6.34 12.16", "Si 5.60 -3.47 18.73", "O 3.30 0.36 19.18", "O 6.65 3.17 19.95", "Si 12.23 2.18 25.29", "O 3.64 4.00 22.95", "O 13.44 4.09 10.87", "Si 11.30 0.29 21.03", "O 2.40 8.76 18.11", "Si 6.37 -0.87 20.46", "O 5.70 -3.07 17.16", "O 3.64 1.42 10.58", "O 4.99 1.58 27.25", "Si 2.53 7.43 19.00", "Si 8.68 4.45 23.89", "Si 3.83 5.17 21.90", "O 2.47 5.18 20.95", "O 0.90 1.23 14.83", "O 12.63 7.71 20.45", "Si 5.66 -1.61 16.43", "Si 2.61 2.45 11.24", "O 3.69 1.65 21.66", "Si 12.80 -4.16 21.63", "Si 7.69 1.91 20.14", "O 4.64 6.20 27.23", "O 9.14 5.82 23.17", "O 1.22 -2.82 27.22", "Si 7.96 2.08 27.02", "O 3.27 0.18 14.38", "O 6.88 4.62 27.38", "O 3.43 6.67 22.49", "O 8.54 7.53 11.79", "Si 5.29 7.58 26.42", "O 9.21 7.86 16.44", "O 10.54 1.66 17.18", "Si 4.07 9.67 13.84", "O 6.29 6.59 25.58", "O 1.40 0.04 12.56", "O 9.51 3.16 23.38", "Si 3.48 0.27 20.80", "Si 10.22 4.16 26.40", "O 11.37 3.60 18.65", "O 6.34 -1.17 10.44", "O 9.33 4.14 10.73", "O 1.76 8.78 10.93", "Si 3.03 10.24 17.84", "Si 10.21 7.01 23.42", "O 12.81 -0.28 21.31", "Si 11.21 0.55 16.24", "O 13.28 1.96 26.52", "O 4.91 10.08 12.54", "Si 1.53 5.20 11.46", "O 6.31 -2.21 19.51", "O 7.94 -5.49 20.66", "O 9.51 8.39 22.94", "Si 3.74 0.92 26.57", "O 10.81 1.29 22.20", "O 8.62 0.62 26.62", "Si 9.70 0.21 25.46", "O 9.11 3.96 13.56", "O 12.62 0.07 16.92", "O 10.46 5.70 19.76", "O 10.54 5.58 17.08", "O 5.14 2.16 23.83", "O 9.40 2.95 27.21", "Si 6.12 3.16 24.65", "Si 8.73 9.24 15.75", "O 10.00 10.27 15.98", "O 8.19 1.70 21.67", "O 5.04 9.04 14.95", "Si 5.44 -1.86 11.53", "O -0.30 -0.22 10.68", "Si 9.36 7.95 13.13", "O 4.86 -0.61 21.04", "Si 9.88 3.66 12.16", "Si 9.02 8.93 21.49", "O 1.15 2.08 10.53", "Si 6.47 4.78 20.19", "O 3.88 0.13 25.11", "O 3.24 -0.56 27.24", "O 9.00 2.27 19.22", "O 7.10 4.09 23.71", "O 1.89 6.09 18.36", "O 4.14 8.24 25.52", "O 2.52 2.28 12.86", "O 8.41 6.32 18.30", "Si 2.83 7.86 11.83", "O 10.76 7.20 24.94", "Si 2.03 0.98 13.71", "Si 0.56 -2.37 25.83", "O 7.29 5.72 13.29", "O 8.32 5.42 15.73", "O 1.78 -1.58 25.05", "O 9.73 6.54 13.86", "Si 10.42 1.45 10.60", "O 6.91 0.52 19.73", "O 10.68 -2.08 12.68", "O 10.15 -0.84 20.92", "O 6.82 5.84 10.63", "O 14.95 8.03 10.90", "O 0.67 -7.22 25.52", "O 9.07 4.72 25.42"]}, "run_times": ["relaxation with r²SCAN (266 atoms): 79 s on 16 vCPUs (AMD EPYC).", "single point with r²SCAN (266 atoms): 634 s on 16 vCPUs (AMD EPYC).", "single point with HSE06 (266 atoms): 231 s on one H200.", "single point with LAK (266 atoms): 733 s on 16 vCPUs (AMD EPYC).", "single point with PBEsol (266 atoms): 420 s on 16 vCPUs (AMD EPYC)."]}